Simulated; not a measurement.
{"material": "amorphous B₄₃H₂₄N₂₂C₁₁ at 2.698 g/cm³", "family": "covalent amorphous films", "design": {"base": "B", "second": "H", "second_percent": 24, "third": "C", "third_percent": 11, "fourth": "N", "fourth_percent": 22, "packing": 98}, "nominal_atomic_percent": {"B": 43.0, "C": 11.0, "H": 24.0, "N": 22.0}, "method": "One cell of this glass, which learned potentials quenched from the melt and DFT then relaxed. One cell's values scatter about the glass's. Springs hindered gas molecules from forming while it was hot, and where there is Si they also hinder any O from bonding to C or H. The density is an input. So fast a quench leaves far more dangling bonds than a real film has, and the composition may really crystallise or unmix. VASP then calculated the cells in r²SCAN+rVV10 at one k-point, without spin. A cell counts as relaxed if no force is over 0.15 eV/Å. A learned potential proposes how the ions follow a strain or a field, and directions in which it slides are pinned. That can leave one cell's modulus a fifth too high. The moduli are Voigt's averages, an upper bound. Neighbours are counted within 0.4 Å of the sum of their covalent radii but not across four-membered rings, and their means are over the atoms other than hydrogen. The mean bond length averages each kind of bond's median, and leaves out bonds to hydrogen. The formation energy is from the elements' crystals and molecules, whose runs had their own cutoff and k-meshes, with no correction. The electrons' responses are plain r²SCAN's. The spectrum is of independent electrons on a finer mesh, with the empty bands raised by HSE06's shift. The index is at 633 nm, from ε∞ in a finite field, with that spectrum's dispersion. A defect's absorption can pull a cell's index below √ε∞.", "check_against_measurements": {"summary": "Against measurements on deposited films, at their measured densities, this method's mean error, and its root-mean-square error in a change, were: Young's modulus 15% high and 31% (9 cases, and 4 with no value); index 31% high and 76% (10 cases, and 7 with no value); dielectric constant κ 4% low and 23% (13 cases, and 1 with no value). Over amorphous materials of all sorts, they were 1% high and 2% for 50 bond lengths, and 1% high and 13% for 53 coordination numbers. The index did no better than predicting no change. No formation energy or thermal conductivity was compared.", "properties": {"Young's modulus": {"bar": "missed, with an error in a change of 31%, against a bar of 22% and 143% for predicting no change", "least_change_taken_as_resolved": "37%"}, "dielectric constant κ": {"bar": "missed, with an error in a change of 23%, against a bar of 15% and 40% for predicting no change", "least_change_taken_as_resolved": "27%"}, "mean bond length": {"bar": "missed, with an error in a change of 2.7% among films, against a bar of 2% and 22% for predicting no change", "least_change_taken_as_resolved": "4%"}, "mean coordination number": {"bar": "missed, with an error in a change of 13% (15% among films), against a bar of 10% and 69% for predicting no change", "least_change_taken_as_resolved": "17%"}}, "failed": {"refractive index": "an error in a change of 76%, against a bar of 3.5% and 18% for predicting no change"}}, "atoms_in_the_cell": {"B": 51, "C": 13, "H": 29, "N": 26}, "density_g_per_cm3": 2.698, "youngs_modulus_gpa": 423.577, "mean_coordination": 4.1, "mean_bond_length_angstrom": 1.593, "formation_energy_ev_per_atom": -0.25, "pressure_gpa": 19.727, "bulk_modulus_gpa": 275.384, "shear_modulus_gpa": 170.297, "failures": [], "structure_from_the_learned_potential": {"cubic_cell_side_angstrom": 8.783, "positions_angstrom": {"B": [[1.947, 3.236, 0.028], [8.655, 0.878, 7.714], [4.719, 8.604, 2.225], [6.393, 4.812, 2.134], [2.215, 5.107, 2.976], [0.347, 0.264, 2.963], [3.144, 2.388, 0.986], [6.416, 2.359, 6.415], [5.905, 7.25, 4.388], [2.397, 3.345, 5.019], [7.105, 3.522, 4.325], [4.626, 6.217, 3.552], [4.775, 6.364, 5.306], [6.326, 1.089, 7.432], [7.388, 5.923, 0.124], [2.585, 1.299, 2.068], [2.031, 4.146, 7.237], [7.27, 6.235, 4.181], [7.178, 7.669, 7.205], [0.252, 5.124, 5.808], [4.545, 0.929, 3.762], [3.236, 6.953, 7.472], [5.979, 0.039, 3.554], [4.443, 4.066, 6.526], [8.673, 5.594, 2.094], [2.611, 7.889, 3.594], [8.648, 2.284, 5.607], [6.895, 7.176, 2.051], [0.911, 7.682, 6.711], [6.819, 4.951, 6.476], [1.123, 5.632, 8.395], [3.481, 2.878, 2.574], [7.308, 3.324, 2.594], [8.764, 4.251, 4.154], [6.782, 0.714, 1.214], [7.463, 0.673, 2.825], [3.85, 1.61, 6.209], [5.756, 3.634, 3.383], [2.262, 1.279, 0.062], [3.783, 5.144, 8.59], [4.81, 0.681, 8.267], [5.295, 7.731, 8.617], [1.355, 2.7, 3.48], [8.541, 3.338, 7.643], [2.974, 8.252, 5.195], [0.165, 1.99, 1.228], [6.007, 3.727, 8.485], [7.36, 0.772, 4.487], [0.531, 6.761, 4.067], [0.405, 8.405, 0.857], [5.007, 8.127, 5.839]], "C": [[7.879, 8.354, 1.689], [1.741, 7.025, 7.885], [5.794, 8.385, 7.209], [4.222, 6.596, 8.683], [7.244, 2.191, 5.09], [1.117, 1.583, 2.508], [7.616, 4.968, 5.079], [0.862, 3.131, 4.858], [7.459, 1.956, 1.862], [3.366, 0.956, 7.668], [5.321, 0.136, 0.843], [1.674, 7.586, 0.549], [5.532, 7.446, 2.799]], "H": [[7.814, 8.731, 5.177], [5.007, 2.834, 5.031], [4.241, 2.215, 0.619], [1.051, 0.19, 5.072], [8.325, 6.144, 7.235], [3.066, 8.742, 7.374], [2.974, 5.247, 5.675], [2.014, 2.886, 7.509], [7.365, 4.131, 0.72], [1.919, 6.386, 5.543], [4.354, 4.647, 2.257], [3.272, 6.589, 2.155], [5.971, 2.764, 0.377], [6.706, 6.907, 0.646], [3.644, 6.989, 0.731], [1.857, 6.8, 1.26], [8.214, 4.0, 2.131], [7.231, 1.109, 8.335], [5.519, 1.728, 8.149], [0.325, 4.067, 0.818], [2.815, 2.205, 5.455], [2.247, 4.918, 1.823], [1.757, 0.821, 6.392], [5.299, 2.021, 2.275], [3.66, 3.642, 1.604], [5.186, 5.807, 7.112], [2.479, 8.317, 0.663], [4.084, 3.151, 8.355], [8.124, 7.152, 4.257]], "N": [[4.553, 4.014, 8.051], [3.695, 7.15, 6.069], [5.105, 4.924, 2.893], [7.329, 6.174, 7.377], [3.409, 0.246, 2.79], [1.117, 7.921, 3.411], [7.339, 5.905, 2.645], [0.737, 5.389, 3.312], [1.657, 8.745, 5.862], [0.01, 5.769, 0.668], [4.895, 2.731, 6.041], [0.901, 6.454, 5.535], [0.454, 3.195, 0.322], [8.416, 8.303, 7.182], [5.328, 5.291, 6.237], [0.599, 4.571, 7.132], [0.679, 0.917, 0.203], [6.989, 3.637, 7.295], [0.168, 2.041, 6.967], [3.146, 6.423, 3.148], [6.573, 4.763, 0.626], [2.977, 4.307, 6.071], [2.61, 3.647, 3.52], [4.81, 2.398, 3.099], [2.365, 4.729, 8.631], [4.145, 0.523, 5.233]]}}, "structure_relaxed_by_dft": {"cubic_cell_side_angstrom": 8.783, "positions_angstrom": {"B": [[1.943, 3.278, 0.079], [8.638, 0.897, 7.704], [4.694, 8.558, 2.193], [6.379, 4.829, 2.138], [2.205, 5.122, 2.965], [0.384, 0.328, 3.09], [3.091, 2.282, 0.941], [6.434, 2.367, 6.408], [5.897, 7.222, 4.398], [2.424, 3.36, 4.994], [7.107, 3.531, 4.333], [4.627, 6.222, 3.611], [4.74, 6.428, 5.361], [6.346, 1.106, 7.437], [7.358, 5.926, 0.133], [2.591, 1.274, 2.098], [2.028, 4.13, 7.232], [7.256, 6.212, 4.176], [7.181, 7.673, 7.227], [0.234, 5.136, 5.826], [4.534, 0.944, 3.76], [3.163, 6.898, 7.424], [5.995, 0.049, 3.641], [4.45, 4.061, 6.537], [8.673, 5.624, 2.101], [2.617, 7.875, 3.614], [8.673, 2.318, 5.615], [6.872, 7.166, 2.049], [0.891, 7.679, 6.717], [6.817, 4.955, 6.48], [1.107, 5.636, 8.401], [3.528, 2.982, 2.466], [7.324, 3.329, 2.58], [8.756, 4.257, 4.145], [6.765, 0.698, 1.201], [7.503, 0.653, 2.817], [3.867, 1.587, 6.193], [5.768, 3.65, 3.362], [2.245, 1.18, 0.011], [3.782, 5.106, 8.621], [4.815, 0.686, 8.236], [5.258, 7.721, 8.56], [1.357, 2.748, 3.488], [8.549, 3.331, 7.658], [2.968, 8.194, 5.223], [0.181, 1.973, 1.254], [5.987, 3.726, 8.491], [7.462, 0.781, 4.467], [0.517, 6.773, 4.093], [0.386, 8.394, 0.881], [5.345, 8.319, 5.599]], "C": [[7.811, 8.338, 1.625], [1.699, 7.036, 7.917], [5.807, 8.422, 7.149], [4.205, 6.571, 8.622], [7.27, 2.203, 5.094], [1.156, 1.59, 2.562], [7.612, 4.965, 5.078], [0.885, 3.171, 4.869], [7.452, 1.942, 1.852], [3.365, 0.935, 7.622], [5.311, 0.097, 0.818], [1.666, 7.578, 0.579], [5.527, 7.455, 2.816]], "H": [[7.931, 8.743, 5.162], [4.998, 2.852, 5.013], [4.217, 2.172, 0.618], [1.026, 0.15, 5.082], [8.332, 6.151, 7.263], [3.12, 8.717, 7.291], [2.975, 5.261, 5.765], [2.024, 2.87, 7.539], [7.339, 4.097, 0.754], [1.898, 6.397, 5.587], [4.378, 4.685, 2.273], [3.307, 6.59, 2.17], [5.934, 2.762, 0.39], [6.681, 6.886, 0.622], [3.629, 6.928, 0.693], [1.879, 6.784, 1.281], [8.231, 3.983, 2.149], [7.244, 1.118, 8.326], [5.506, 1.75, 8.127], [0.257, 4.072, 0.819], [2.828, 2.191, 5.383], [2.217, 4.967, 1.806], [1.733, 0.819, 6.384], [5.32, 2.038, 2.269], [3.78, 3.795, 1.574], [5.192, 5.808, 7.151], [2.501, 8.298, 0.725], [4.064, 3.126, 8.391], [8.074, 7.182, 4.26]], "N": [[4.54, 3.984, 8.062], [3.498, 6.97, 6.039], [5.118, 4.956, 2.93], [7.336, 6.177, 7.394], [3.41, 0.238, 2.797], [1.108, 7.932, 3.433], [7.336, 5.904, 2.637], [0.733, 5.412, 3.314], [1.657, 8.735, 5.862], [8.778, 5.763, 0.677], [4.9, 2.727, 6.022], [0.862, 6.462, 5.559], [0.445, 3.197, 0.34], [8.397, 8.32, 7.17], [5.324, 5.308, 6.271], [0.604, 4.572, 7.14], [0.693, 0.898, 0.2], [6.977, 3.634, 7.303], [0.185, 2.06, 6.975], [3.153, 6.422, 3.161], [6.563, 4.752, 0.628], [2.984, 4.279, 6.081], [2.618, 3.661, 3.467], [4.799, 2.418, 3.071], [2.357, 4.724, 8.633], [4.147, 0.49, 5.221]]}}, "run_times": ["melt and quenches on learned NEPs in LAMMPS, and an anneal on PET-MAD-S 1.6, 6 runs (119 to 122 atoms): 7,815 to 8,242 s each on 4 vCPUs (AMD EPYC).", "r²SCAN+rVV10 relaxation in VASP, 6 runs (119 to 122 atoms): 358 to 730 s each on 16 vCPUs (AMD EPYC, Intel Xeon).", "r²SCAN response to a field in VASP, 4 runs (119 to 122 atoms): 310 to 690 s each on 16 vCPUs (AMD EPYC, Intel Xeon).", "r²SCAN+rVV10 force constants in VASP, 4 runs (119 to 122 atoms): 555 to 784 s each on 16 vCPUs (AMD EPYC).", "r²SCAN+rVV10 elastic constants in VASP, 6 runs (119 to 122 atoms): 847 to 1,227 s each on 16 vCPUs (AMD EPYC, Intel Xeon).", "HSE06 levels in VASP, 4 runs (119 to 122 atoms): 58 to 118 s each on 16 vCPUs (AMD EPYC, Intel Xeon).", "r²SCAN optical spectrum in VASP, 4 runs (119 to 122 atoms): 278 to 333 s each on 16 vCPUs (AMD EPYC, Intel Xeon)."]}